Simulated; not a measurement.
{"formula": "Zr2SnP", "space_group": "R3m", "property": "plasma frequency and Fermi velocity", "method": {"name": "r²SCAN", "program": "The DFT code and BoltzTraP2 26.3.1", "known_error": "In our tests on 28 metals, its plasma frequencies missed the measured ones by 13% in the median and were mostly too high, most of all in the magnets Fe and FeSn, at 1.7 and 2.6 times the measured."}, "notes": ["BoltzTraP2 interpolated the bands from 256 irreducible k-points. The sums over the Fermi surface are at 300 K, without spin–orbit coupling. The plasma frequency is Drude's, unscreened. All electrons are taken to have one mean free path λ, which isn't calculated. Correlations that make electrons heavier are left out."], "structure": {"cell": {"a": 3.626, "c": 22.366}, "sites": [["Zr", "3a", 0, 0, 0], ["Zr", "3a", 0, 0, 0.2013], ["Sn", "3a", 0, 0, 0.4326], ["P", "3a", 0, 0, 0.6009]], "relaxed_in": "r²SCAN", "starting_structure": "a calculated one from the Alexandria database"}, "values": {"plasma_frequency_eV": 4.2, "rms_fermi_velocity_1e5_m_per_s": 5.63, "resistivity_times_mean_free_path_1e-16_ohm_m2": 17.3, "lowest_plasma_frequency_eV": 3.45, "highest_plasma_frequency_eV": 4.53, "resistivity_times_mean_free_path_along_best_axis_1e-16_ohm_m2": 14.8, "resistivity_times_mean_free_path_along_worst_axis_1e-16_ohm_m2": 26.3}, "ground_state": {"method": "r²SCAN", "program": "dft", "energy_above_hull_meV_per_atom": 66, "magnetic_order": "none"}, "notes_on_the_results": {"notes": ["The plasma frequency is 4.53 eV in the ab plane and 3.45 along c, with a root mean square of 4.20. On their own k-mesh, these sums have 0.45 states per eV and atom at the Fermi level.", "The resistivity times λ is 14.8 × 10⁻¹⁶ Ω m² in the ab plane and 26.3 along c, with a harmonic mean of 17.3."]}, "run_times": {"this_property": ["r²SCAN single point with band energies, 3 runs (4 atoms, 578 k-points): from 15 s (bands at 132 k-points) to 22 s (bands at 320 k-points) on 4 vCPUs (AMD EPYC), summing to 54 s.", "BoltzTraP2, band interpolation and Boltzmann transport, 2 runs (4 atoms, 5 bands): 7 s (132 irreducible k-points) and 8 s (256 irreducible k-points) on 4 vCPUs (AMD EPYC).", "Together these used 4.6 vCPU-minutes."]}}